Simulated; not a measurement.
{"formula": "Ba2SmInTe5", "space_group": "Cmc2_1", "property": "refractive index and optical absorption", "method": {"name": "r²SCAN+rVV10 by independent particles, moved to HSE06's gap, without excitons, local fields, phonons or spin–orbit coupling", "program": "our DFT code"}, "notes": ["If p, d or f levels of Te form a band edge, spin–orbit coupling mixes them, which can brighten a weak or forbidden transition, though not one that parity forbids. The 4f electrons of Sm are held in the core, so every transition from or to them is missing, and the real crystal can absorb light below these onsets.", "The onsets share the error of HSE06's gap. In our tests on six semiconductors with 4f electrons in the core, HSE06's gap was narrower than the measured one, mostly an edge of absorption, by 0.35 eV on average and by up to 0.6.", "The remaining notes are on the crystal's structure and ground state.", "Sm is calculated as trivalent, with its 4f electrons held in the core, so their moment and levels are left out. Its PAW file is pslibrary's, regenerated with an added f projector that was set by agreement with VASP.", "Sm's empty 4f level may really lie below the conduction band, and narrow the gap.", "Without spin–orbit coupling, a narrow gap in r²SCAN+rVV10 of a compound of Sb, Te, Hg or Tl can be too wide as well as too narrow.", "With spin–orbit coupling a gap in r²SCAN+rVV10 is usually too narrow, so it needn't be nearer the real one than the gap without.", "The ground state's values with spin–orbit coupling are our DFT code's without it, plus the changes that VASP finds in r²SCAN, since our DFT code can't add it with our PAW files that hold 4f electrons in the core."], "caution": "Some of these results are doubtful; see the notes after them.", "values": {"refractive_index_at_long_wavelengths": 2.77, "electronic_permittivity": 7.69, "refractive_index_at_589_nm": 3.14, "refractive_index_at_589_nm_by_polarisation": {"along a": 3.21, "along b": 2.96, "along c": 3.24}, "birefringence_at_long_wavelengths": 0.133, "birefringence_at_589_nm": 0.284, "abbe_number": null, "onset_of_direct_absorption_at_1_per_μm_eV": 1.5, "onset_above_band_gap_eV": 0.15, "onset_of_direct_absorption_at_10_per_μm_eV": 2.58, "direct_absorption_at_589_nm_per_μm": 4.5, "efficiency_of_an_ideal_solar_cell_0.5_μm_thick_by_direct_absorption_percent": 27.9}, "structure": {"cell": {"a": 4.571, "b": 20.313, "c": 14.19}, "sites": [["Ba", "4a", 0, 0.1186, 0], ["Ba", "4a", 0, 0.1292, 0.3657], ["Sm", "4a", 0, 0.2091, 0.6646], ["In", "4a", 0, 0.4437, 0.2482], ["Te", "4a", 0, 0.0474, 0.6315], ["Te", "4a", 0, 0.2923, 0.018], ["Te", "4a", 0, 0.3107, 0.3204], ["Te", "4a", 0, 0.358, 0.6808], ["Te", "4a", 0, 0.4959, 0.9205]], "relaxed_in": "r²SCAN+rVV10", "starting_structure": "a measured one from the Crystallography Open Database"}, "ground_state": {"method": "r²SCAN+rVV10", "program": "our DFT code", "energy_above_hull_meV_per_atom": 0, "magnetic_order_without_4f_moments": "none"}, "notes_on_the_results": {"notes": ["Every transition is moved up by 0.34 eV, which makes the least direct gap 1.35 eV, as in HSE06. That is also its band gap.", "The transition across r²SCAN+rVV10's least direct gap, at Γ, is weak: its Kane energy 2|p|²/m is 0.58 eV, as a mean over polarisations (0.00 along a, 1.7 along b and 0.00 along c). The first transition at that point whose mean Kane energy is 1 eV or more lies 0.11 eV higher.", "The polarisations' onsets lie close together: their spread, from where one reaches 1 per μm to where all do, is 0.04 eV.", "Up to 8 eV, the mean ε₂, smoothed by 0.1 eV, has peaks of 9.4 at 3.7 eV and 11 at 5.2 eV.", "Light of 589 nm lies above the direct gap, so the index there is the real part of a complex one, which we haven't tested and which can change fast with the wavelength. The mean index rises by 0.3194 from 656 to 486 nm, for an Abbe number of 6.7, which doesn't count, since the crystal absorbs at or near those wavelengths.", "Sunlight (AM1.5G) offers 34.6 mA/cm² above the band gap of 1.35 eV, of which a film 500 nm thick on a mirror, with no reflection at its front, absorbs 28.8. With only the radiative loss of a perfect absorber with that gap, a film's efficiency would be 27.9%.", "Spin–orbit coupling, which is left out, narrows the least direct gap by an estimated 0.22 eV, and may move the onsets by as much. The absorption at 589 nm could then be much stronger.", "The remaining notes are on the crystal's structure and ground state.", "The ground state's band edges weren't searched for again with spin–orbit coupling, so its gap with that may be too wide."], "on_the_method": {"known_error": "We have no test with 4f electrons held in the core, and in our tests on 54 other crystals with direct gaps over 1.2 eV, it missed the refractive index measured below the gap by 3% on average."}}, "run_times": {"this_property": ["Our DFT code, HSE06 single point with band energies (18 atoms, 24 k-points, bands at 2 k-points): 3.4 min on 32 vCPUs (AMD EPYC).", "Our DFT code, r²SCAN+rVV10 single point with independent-particle optics (18 atoms, 24 k-points, 142 empty bands, k·p interpolation between the k-points): 7.4 min on 16 vCPUs (AMD EPYC).", "Our DFT code, r²SCAN+rVV10 single point with independent-particle optics (18 atoms, 24 k-points, 1 k-point for the optics, 61 empty bands): 2.4 min on 4 vCPUs (AMD EPYC).", "Together these used 3.9 vCPU-hours."]}}